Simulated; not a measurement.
{"formula": "TaMn2Pd8", "space_group": "C2/m", "property": "altermagnetism and spin splitting", "method": {"name": "r²SCAN", "program": "dft", "known_error": "Its classing of a given order agreed with a second analysis for all 137 antiferromagnets in our tests, so it is as sure as the calculated order and structure."}, "notes": ["In the calculated order, spins are opposed in all of the Mn–Mn pairs at 2.89 Å and in none at 3.96 Å. The real crystal's pattern can be another.", "The values leave out spin–orbit coupling.", "The remaining notes are on the crystal's structure and ground state.", "r²SCAN can give a metal moments that are too large, or that the real one lacks, and can choose the wrong order."], "structure": {"cell": {"a": 14.024, "b": 3.959, "c": 6.2, "beta": 106.19}, "sites": [["Ta", "2a", 0, 0, 0], ["Mn", "4i", 0.2765, 0, 0.3569], ["Pd", "4i", 0.0951, 0, 0.4509], ["Pd", "4i", 0.1806, 0, 0.9176], ["Pd", "4i", 0.3626, 0, 0.8164], ["Pd", "4i", 0.4562, 0, 0.2711]], "relaxed_in": "r²SCAN", "starting_structure": "a calculated one from the Alexandria database"}, "values": {"is_altermagnet": false, "largest_spin_moment_within_a_sphere_μB": 4.14}, "ground_state": {"method": "r²SCAN", "program": "dft", "energy_above_hull_meV_per_atom": 60, "magnetic_order": "antiferromagnetic"}, "notes_on_the_results": {"notes": ["It isn't an altermagnet, since a translation takes one spin's atoms to the other's, which makes the two spins' bands the same at every k-point. None of the orders that were searched is one."]}}